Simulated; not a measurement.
{"formula": "TiNi2Rh", "space_group": "P4/mmm", "property": "plasma frequency and Fermi velocity", "method": {"name": "r²SCAN", "program": "The DFT code and BoltzTraP2 26.3.1", "known_error": "In our tests on 28 metals, its plasma frequencies missed the measured ones by 13% in the median and were mostly too high, most of all in the magnets Fe and FeSn, at 1.7 and 2.6 times the measured."}, "notes": ["BoltzTraP2 interpolated the bands from 360 irreducible k-points. The sums over the Fermi surface are at 300 K, without spin–orbit coupling. The plasma frequency is Drude's, unscreened. All electrons are taken to have one mean free path λ, which isn't calculated. Correlations that make electrons heavier are left out.", "These are the figures of the magnetic order that is given, and can change much with that order."], "caution": "The crystal's structure or ground state is in some doubt; see the notes after the results.", "structure": {"cell": {"a": 3.615, "c": 3.774}, "sites": [["Ti", "1a", 0, 0, 0], ["Ni", "2e", 0, 0.5, 0.5], ["Rh", "1c", 0.5, 0.5, 0]], "relaxed_in": "r²SCAN", "starting_structure": "a calculated one from the Alexandria database"}, "values": {"plasma_frequency_eV": 3.73, "rms_fermi_velocity_1e5_m_per_s": 3.84, "resistivity_times_mean_free_path_1e-16_ohm_m2": 15.3, "lowest_plasma_frequency_eV": 3.57, "highest_plasma_frequency_eV": 4.05, "resistivity_times_mean_free_path_along_best_axis_1e-16_ohm_m2": 12.9, "resistivity_times_mean_free_path_along_worst_axis_1e-16_ohm_m2": 16.9, "spin_polarisation_of_current_percent": -31}, "ground_state": {"method": "r²SCAN", "program": "dft", "energy_above_hull_meV_per_atom": 0, "magnetic_order": "ferromagnetic"}, "notes_on_the_results": {"notes": ["The plasma frequency is 3.57 eV in the ab plane and 4.05 along c, with a root mean square of 3.73.", "The resistivity times λ is 16.9 × 10⁻¹⁶ Ω m² in the ab plane and 12.9 along c, with a harmonic mean of 15.3.", "The mean plasma frequency is 2.19 eV for the majority spin and 3.03 eV for the minority spin, which add in squares. In these sums the two spins have 0.10 and 0.34 states per eV and atom, with root-mean-square velocities of 4.74 and 3.54 × 10⁵ m/s. With one relaxation time, the current's spin polarisation is 31%, in favour of the minority spin.", "The remaining notes are on the crystal's structure and ground state.", "DFT often gives a metal weak moments that the real one lacks, so this one's may not be real."]}, "run_times": {"this_property": ["r²SCAN single point with band energies (4 atoms, 4,056 k-points, bands at 147 k-points, spin-polarised): 26 s on 4 vCPUs (AMD EPYC).", "r²SCAN single point with band energies, 2 runs (4 atoms, 4,056 k-points, spin-polarised): 11 s (bands at 360 k-points) and 13 s (bands at 320 k-points) on 16 vCPUs (AMD EPYC).", "BoltzTraP2, band interpolation and Boltzmann transport, 2 runs (4 atoms): 10 s (10 bands, 147 irreducible k-points) and 12 s (9 bands, 360 irreducible k-points) on 4 vCPUs (Intel Xeon).", "Together these used 9.6 vCPU-minutes."]}}